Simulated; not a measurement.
{"formula": "V2O5", "space_group": "Cc", "property": "point defect", "of": {"defect": "O vacancy", "site": ["O", "4a", 0.5167, 0.1575, 0.0203]}, "method": {"name": "HSE06 supercell at one k-point, with the atoms held where r²SCAN left them after a search in PBEsol, and corrected for its size", "program": "VASP 6.6.1, with our DFT code for the band gap and the permittivities, and pydefect 0.10.1 for the correction", "known_error": "Seven anion vacancies' levels were 0.5 eV from measured ones on average."}, "notes": ["Only the nearest neighbours are listed, so longer bonds may be left out.", "In such a compound of V, HSE06's gap may be too wide as well as too narrow, and the levels' depths err with it.", "The remaining notes are on the crystal's structure and ground state.", "The gap in r²SCAN is typically 20 to 30% too narrow, by our tests."], "caution": "Some of these results are doubtful; see the notes after them.", "structure": {"cell": {"a": 7.603, "b": 7.31, "c": 7.568, "beta": 116.41}, "sites": [["V", "4a", 0, 0.1266, 0], ["V", "4a", 0.2024, 0.2708, 0.7061], ["O", "4a", 0.1191, 0.2632, 0.9038], ["O", "4a", 0.1623, -0.0197, 0.1732], ["O", "4a", 0.3306, 0.5039, 0.3222], ["O", "4a", 0.3906, 0.245, 0.6119], ["O", "4a", 0.5167, 0.1575, 0.0203]], "relaxed_in": "r²SCAN", "starting_structure": "a calculated one from the Open Quantum Materials Database"}, "values": {"host_band_gap_eV": 2.98, "stable_charges": [2, 1, 0], "further_charges_may_be_stable": true, "transition_levels": [{"charges": "+2/+1", "above_valence_band_eV": 1.55, "below_conduction_band_eV": 1.42}, {"charges": "+1/0", "above_valence_band_eV": null, "below_conduction_band_eV": null}]}, "ground_state": {"method": "r²SCAN", "program": "our DFT code", "energy_above_hull_meV_per_atom": 15, "magnetic_order": "none"}, "notes_on_the_results": {"notes": ["Charges from +2 to 0 were calculated, in a supercell of 70 atoms whose images lie 10.5 Å apart. There, at one mean-value k-point, away from Γ, VASP relaxed six defect structures with PBEsol, and then, with r²SCAN, the best at each charge that the defect held. A relaxation stops, often at its first step in the second functional, once it is predicted to gain under 4 meV more in the first or 8 meV in the second, and that gain is counted. One that runs out of steps may have up to 50 meV left. The size correction (after Kumagai and Oba) uses a static permittivity of 16 to 34 by axis. Of three sites it is on the one that is lowest at a charge of +2, by 1.47 and 1.67 eV in PBEsol. Its other charges were started only there, and on another site its levels may differ. Of the five sites that O has, only three were calculated.", "VASP then ran HSE06 on two of the defect's structures and on the perfect cell, with the atoms held. Those are the states that were stable in r²SCAN or might become so, and the hybrid hasn't tested any other charge. The valence-band top is the perfect cell's highest level, moved by r²SCAN's step from its k-point to the true top, and the gap of 3.0 eV is HSE06's by our DFT code.", "As the Fermi level rises through the gap, the defect's charge goes from +2 to +1, then 0. (+2/+1) lies 1.55 eV above the valence-band top and 1.42 eV below the conduction-band bottom. (+1/0) isn't settled: at a charge of 0, a further electron may well be held like the one before it, but this method can't show by how much. It isn't known whether the defect can turn negative.", "Counting from the valence-band top, the study from r²SCAN's energies, in the same gap, has (+2/+1) at 2.18 eV; (+1/0) not settled. That study's energy at a charge of +1 isn't plain r²SCAN's, whose self-interaction tends to spread a carrier. The trapped electron's energy is taken from its orbital, as calculated in the same structure without that carrier.", "At a charge of +2, one V atom nearby moves 1.0 Å away from the site, and then has 5 O at 1.66 to 1.95 Å. At a charge of +1, with one unpaired electron and 71% of the atoms' spin on one V, one V atom nearby moves 1.0 Å away from the site, and then has 5 O at 1.66 to 1.90 Å.", "At a charge of +1, HSE06 leaves a force of 2.9 eV/Å, net of any in the perfect cell, on an atom, so that state might gain up to some tenths of an eV by relaxing. With self-interaction taken out, the study in r²SCAN traps an electron 0.80 eV from the conduction-band bottom, at a charge of +1. Methods can differ by half an eV or more on such a carrier, even on one structure.", "The remaining notes are on the crystal's structure and ground state.", "The crystal lies 15 meV per atom above another structure of this formula, one from our own calculations in space group P4/n."]}, "run_times": {"this_property": ["Our DFT code, r²SCAN single point (14 atoms, 63 k-points): 11 s on 4 vCPUs (AMD EPYC).", "Our DFT code, HSE06 single point with band energies (14 atoms, 63 k-points, bands at 2 k-points): 73 s on 16 vCPUs (AMD EPYC).", "Our DFT code, r²SCAN single point with band energies (14 atoms, 96 k-points, bands at 4 k-points): 15 s on 4 vCPUs (AMD EPYC).", "Our DFT code, r²SCAN DFPT Γ-point phonons, permittivity and Born charges with their ground state (14 atoms, 100 k-points, further k-points of its own for the field's response): 50 s on 16 vCPUs (AMD EPYC).", "pydefect, finite-size charge corrections, 11 runs: 2 to 3 s each on 4 vCPUs (AMD EPYC), summing to 28 s.", "Its runs, timed or not, include those on the perfect crystal, and the semilocal search for the defect's structures."]}}